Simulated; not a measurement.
{"formula": "Na2Mg(PO4)F", "space_group": "Pbcn", "property": "spin–orbit splittings at the band edges", "method": {"name": "r²SCAN with spin–orbit coupling", "program": "dft", "known_error": "In our tests on 11 semiconductors with no atom heavier than tellurium, r²SCAN's split-off energies were typically 5% under the measured ones (in Carrier and Wei, arXiv:cond-mat/0403409), while its gaps are usually too narrow, and its spin splittings have had only one test against measurement (Sakano et al., arXiv:1205.3005)."}, "notes": ["The bands, and so the gap, were made self-consistent with spin–orbit coupling, with no atom moved.", "The crystal has an inversion, which with time reversal keeps every level twofold, so no band's spins are split.", "The remaining notes are on the crystal's structure and ground state.", "The gap in r²SCAN is typically 20 to 30% too narrow, by our tests."], "structure": {"cell": {"a": 5.191, "b": 13.686, "c": 11.648}, "sites": [["Na", "8d", 0.2399, 0.2455, 0.1715], ["Na", "8d", 0.2447, 0.3772, 0.9185], ["Mg", "8d", 0.2209, 0.4865, 0.6765], ["P", "8d", 0.2064, 0.1179, 0.9123], ["O", "8d", 0.0871, 0.1018, 0.6076], ["O", "8d", 0.1473, 0.4639, 0.3476], ["O", "8d", 0.2113, 0.2819, 0.3682], ["O", "8d", 0.2362, 0.3909, 0.5418], ["F", "4c", 0, 0.0896, 0.25], ["F", "4c", 0, 0.6232, 0.25]], "relaxed_in": "r²SCAN", "starting_structure": "a measured one from the Crystallography Open Database"}, "values": {"r²SCAN_gap_without_the_coupling_eV": 5.65, "r²SCAN_gap_with_the_coupling_eV": 5.65, "valence_top_at": "Γ", "conduction_bottom_at": "Γ", "valence_spin_splitting_meV": 0, "valence_spin_splitting_coefficient_α_eV_Å": 0, "conduction_spin_splitting_meV": 0, "conduction_spin_splitting_coefficient_α_eV_Å": 0}, "ground_state": {"method": "r²SCAN", "program": "dft", "energy_above_hull_meV_per_atom": 0, "magnetic_order": "none"}, "notes_on_the_results": {"notes": ["Without the coupling, neither edge is a threefold level that lies clear of the other bands, so no split-off energy is given."]}, "run_times": {"this_property": ["r²SCAN+SOC single point with band energies (72 atoms, 12 k-points, with a search for the band edges over many further k-points): 1.7 min on 16 vCPUs (Intel Xeon)."]}}